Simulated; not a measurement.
{"formula": "Zr2CuIn", "space_group": "P4/mmm", "property": "optical response and colour of a metal", "method": {"name": "r²SCAN", "program": "dft", "known_error": "In our tests on 21 metals, its reflectance near 633 nm missed the measured one by 4 percentage points in the median, but by 19 to 28 in copper, TiN and AuAl₂, and in an earlier test by 38 in VN."}, "notes": ["The spectrum is that of independent particles, without local fields or spin–orbit coupling. The free electrons' damping isn't calculated, but taken as 0.1 eV. The transitions between bands are smeared by 0.1 eV, and their lifetimes, which would smooth peaks and dips, are left out.", "A reflectance is a flat surface's at normal incidence, and the colour is that of its mirror reflection in daylight. They and ε are means over polarisations. The film is free-standing and has that mean ε, and the sunlight is AM1.5G. The sphere is far smaller than the wavelength, and a value for a range is a mean over photon energy. The dip is the lowest clear local minimum from 390 to 750 nm, and its place is only rough.", "r²SCAN puts the filled d bands of Cu too high, so any transitions from them begin too low, in a true metal by some tenths of an eV.", "The lowest plasmon is taken as the first energy at which ε₁ rises through zero with an ε₂ under 2, or under 5 if that zero is sharp. The strongest peak of energy loss can lie far higher. Over 8 eV ε₁ often grazes zero, so the plasmon can be many eV wide, and another zero could have counted. Its energy hasn't been tested against measurement."], "structure": {"cell": {"a": 3.123, "c": 7.991}, "sites": [["Zr", "2g", 0, 0, 0.2225], ["Cu", "1c", 0.5, 0.5, 0], ["In", "1d", 0.5, 0.5, 0.5]], "relaxed_in": "r²SCAN", "starting_structure": "a calculated one from the Alexandria database"}, "values": {"unscreened_plasma_energy_of_free_electrons_eV": 3.67, "least_unscreened_plasma_energy_over_polarisations_eV": 3.36, "polarisation_of_plasmon_and_onset": "across c", "lowest_plasmon_eV": 14.26, "interband_onset_eV": null, "reflectance_percent": {"450 nm": 43, "550 nm": 47, "633 nm": 50, "650 nm": 52}, "permittivity_at_633_nm": {"ε1": -1.6, "ε2": 14}, "dip_in_reflectance": {"wavelength_nm": 390, "reflectance_percent": 42}, "interband_ε2": {"0.5 eV": 68, "0.75 eV": 62, "1 eV": 41, "1.25 eV": 36, "1.5 eV": 23, "2 eV": 14, "3 eV": 13, "5 eV": 11}, "plasmonic_quality_−ε1/ε2_at_633_nm": 0.12, "colour_CIELAB": {"L*": 74, "a*": 1, "b*": 4, "C*": 4}, "sunlight_absorbed_by_an_opaque_piece_percent": 42, "daylight_through_a_10_nm_film_percent": 31, "width_of_hyperbolic_range_eV": 0.0, "absorption_of_a_small_sphere_in_water_um2_per_um3": {"400 to 700 nm": 18, "700 to 1350 nm": 5.3}, "mean_interband_ε2_from_800_to_2500_nm": 45}, "ground_state": {"method": "r²SCAN", "program": "dft", "energy_above_hull_meV_per_atom": 86, "magnetic_order": "none"}, "notes_on_the_results": {"notes": ["The free electrons' plasma energy is 3.67 eV (3.8 across c and 3.4 along c). The plasmon is given for light polarised across c, where the crystal conducts best. That polarisation's ε₁ first rises through zero at 1.96 eV, but with an ε₂ of 14 that is too damped to count as a plasmon. The lowest zero that is sharp, or has little loss, is the plasmon at 14.26 eV.", "Up to 8 eV, the mean ε₂ of the transitions between bands has a local peak of 13 at 5.2 eV. For light polarised across c, the ε₂ of the transitions between bands is already over 1 at 0.3 eV, the lowest energy that is looked at, so no onset is given. A clear window, in which it stays under 1 just above the plasmon, is looked for only where the plasmon lies under 5 eV.", "At 633 nm, depending on the polarisation, it reflects 48% across c and 55% along c, a contrast of 7 points.", "The absorption of a small sphere of it in water has no strong, clear peak between 0.5 and 5 eV, but rises to 42 μm² per μm³ by 5 eV. The sphere's plasmon needs ε₁ near −3.5 and a small ε₂.", "From 3.48 eV to 4.65 eV, ε₁ is negative for one polarisation and positive for another, and that is the widest of several such stretches. But to count as hyperbolic it has to be larger in size than ε₂ in both, and no such range is 0.05 eV wide. Within that stretch it comes nearest at 3.82 eV, where ε is −4.0 + 14i across c and 3.0 + 11i along c."]}, "run_times": {"this_property": ["r²SCAN single point with independent-particle optics (4 atoms, 768 k-points, 192-point k-mesh for the optics, 63 bands, k·p interpolation between the k-points): 53 s on 4 vCPUs (Intel Xeon)."]}}